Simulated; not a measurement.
{"formula": "LiGaSi2O6", "space_group": "C2/c", "property": "point defect", "of": {"defect": "O vacancy", "site": ["O", "8f", 0.133, 0.2616, 0.6707]}, "method": {"name": "HSE06 supercell at one k-point, with the atoms held where r²SCAN left them after a search in PBEsol, and corrected for its size", "program": "VASP 6.6.1, with our DFT code for the band gap and the permittivities, and pydefect 0.10.1 for the correction", "known_error": "Seven anion vacancies' levels were 0.5 eV from measured ones on average."}, "notes": ["Only the nearest neighbours are listed, so longer bonds may be left out.", "The remaining notes are on the crystal's structure and ground state.", "The gap in r²SCAN is typically 20 to 30% too narrow, by our tests."], "caution": "Some of these results are doubtful; see the notes after them.", "structure": {"cell": {"a": 9.563, "b": 8.594, "c": 5.274, "beta": 110.34}, "sites": [["Li", "4e", 0, 0.243, 0.25], ["Ga", "4e", 0, 0.5987, 0.25], ["Si", "8f", 0.2026, 0.0912, 0.7383], ["O", "8f", 0.114, 0.4159, 0.1444], ["O", "8f", 0.133, 0.2616, 0.6707], ["O", "8f", 0.1432, -0.0034, 0.4537]], "relaxed_in": "r²SCAN", "starting_structure": "a measured one from the Crystallography Open Database"}, "values": {"host_band_gap_eV": 6.51, "stable_charges": [2, 0], "further_charges_may_be_stable": true, "transition_levels": [{"charges": "+2/0", "above_valence_band_eV": 3.72, "below_conduction_band_eV": 2.79}]}, "ground_state": {"method": "r²SCAN", "program": "our DFT code", "energy_above_hull_meV_per_atom": 13, "magnetic_order": "none"}, "notes_on_the_results": {"notes": ["The perfect crystal gains by a distortion that a defect or a carrier set off in another calculation, so it is probably unstable at 0 K, and these numbers are for the undistorted form.", "Charges from +2 to 0 were calculated, in a supercell of 80 atoms whose images lie 9.6 Å apart. There, at one mean-value k-point, away from Γ, VASP relaxed ten defect structures with PBEsol, and then, with r²SCAN, the best at each charge that the defect held. A relaxation stops, often at its first step in the second functional, once it is predicted to gain under 4 meV more in the first or 8 meV in the second, and that gain is counted. One that runs out of steps may have up to 50 meV left. The size correction (after Kumagai and Oba) uses a static permittivity of 7.3 to 9.6 by axis. Of three sites it is on the one that is lowest at a charge of +2, by 0.35 and 1.11 eV in PBEsol. Its other charges were started only there, and on another site its levels may differ.", "VASP then ran HSE06 on three of the defect's structures and on the perfect cell, with the atoms held. Those are the states that were stable in r²SCAN or might become so, and the hybrid hasn't tested any other charge. The valence-band top is the perfect cell's highest level, moved by r²SCAN's step from its k-point to the true top, and the gap of 6.5 eV is HSE06's by our DFT code.", "As the Fermi level rises through the gap, the defect's charge goes from +2 to 0. (+2/0) lies 3.72 eV above the valence-band top and 2.79 eV below the conduction-band bottom. It takes more than one electron at once (negative U), and there the charge +1 lies 0.93 eV higher. No negative state was found to be stable in the gap.", "Counting from the valence-band top, the study from r²SCAN's energies, in the same gap, has (+2/0) at 3.65 eV.", "At a charge of +2, one Si atom nearby moves 1.1 Å away from the site, and then has 4 O at 1.60 to 1.71 Å. At a charge of 0, its nearest Si (at first 1.60 Å away) moves about 0.2 Å inwards, and its nearest Ga (at first 1.90 Å away) moves about 0.5 Å inwards.", "No run was made at a negative charge, since the search stops where PBEsol shows no level of the defect's own for more electrons, so such a state isn't ruled out.", "HSE06 often makes so wide a gap too narrow, by a few tenths of an eV or, in the widest, by over 2 eV, so levels may lie further from one edge or both than is given, and one just inside the true gap may be missed.", "Another form of this crystal is 1 meV per atom lower, so this one may be unstable to a distortion that this supercell can't hold."]}, "run_times": {"this_property": ["Our DFT code, r²SCAN single point (20 atoms, 48 k-points): 9 s on 4 vCPUs (AMD EPYC).", "Our DFT code, HSE06 single point with band energies (20 atoms, 30 k-points, bands at 1 k-point): 46 s on 16 vCPUs (AMD EPYC).", "Our DFT code, r²SCAN single point with band energies (20 atoms, 96 k-points, bands at 4 k-points): 13 s on 4 vCPUs (AMD EPYC).", "Our DFT code, r²SCAN DFPT Γ-point phonons, permittivity and Born charges with their ground state (20 atoms, 48 k-points, further k-points of its own for the field's response): 27 s on 16 vCPUs (AMD EPYC).", "pydefect, finite-size charge corrections, 10 runs: 2 to 3 s each on 4 vCPUs, summing to 22 s.", "Its runs, timed or not, include those on the perfect crystal, and the semilocal search for the defect's structures."]}}